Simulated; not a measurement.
{"formula": "Ca2InNbO6", "space_group": "P2_1/c", "property": "Seebeck coefficient against doping and temperature", "of": {"carriers": "electrons"}, "method": {"name": "Boltzmann equation at a constant relaxation time, on r²SCAN's bands with spin–orbit coupling", "program": "The DFT code and BoltzTraP2 26.3.1", "known_error": "In our only tests with gaps over 1 eV in r²SCAN, on three oxides and TiCoSb, whose gaps reach 2.2 eV, it fell short of all 14 measured coefficients, typically by a third."}, "notes": ["BoltzTraP2 interpolated the bands from 196 k-points that symmetry leaves distinct, and misses further points near the edges by about 2 meV.", "Each mass is that of one parabolic band with as many electrons and the same conductivity or Seebeck coefficient.", "The values without an axis are for grains of all orientations side by side. In so low a symmetry the axes are the conductivity's principal ones, which are found anew at each doping and temperature.", "While one sign of carrier conducts, the coefficient depends on how the relaxation time changes with energy, and not on its length. The second set of values has scattering in proportion to the density of states, which in doped crystals missed measurements by more, nearly always falling short, and sometimes had the wrong sign.", "Doping only moves the Fermi level in the static crystal's bands, which is crude at 10²¹ per cm³. Phonon drag and polarons are left out, and whether the crystal can be so doped or so heated isn't calculated.", "The remaining notes are on the crystal's structure and ground state.", "In a wide-gap oxide of Ti, V, Nb, Ta, Mo or W, the gap in r²SCAN is typically 0 to 15% below the measured edge of absorption, by our tests."], "values": {"net_doping_per_cm3": [1e+18, 1e+19, 1e+20, 1e+21], "seebeck_coefficient_microvolt_per_K": {"300 K": [-514, -320, -160, -69], "600 K": [-655, -458, -270, -119], "900 K": [-728, -530, -334, -156]}, "seebeck_coefficient_with_scattering_by_density_of_states_microvolt_per_K": {"300 K": [-430, -236, -69, 4], "600 K": [-544, -346, -159, -21], "900 K": [-623, -425, -231, -61]}, "seebeck_coefficient_by_axis_microvolt_per_K": {"best conducting": {"300 K": [-515, -321, -159, -71], "600 K": [-655, -458, -270, -119], "900 K": [-726, -528, -333, -154]}, "second": {"300 K": [-511, -317, -156, -65], "600 K": [-649, -452, -265, -115], "900 K": [-723, -525, -330, -153]}, "third": {"300 K": [-518, -325, -167, -71], "600 K": [-664, -466, -279, -125], "900 K": [-736, -538, -342, -163]}}, "conductivity_over_relaxation_time_1e18_per_ohm_m_s": {"300 K": [0.027, 0.27, 2.4, 17], "600 K": [0.019, 0.19, 1.8, 13], "900 K": [0.013, 0.13, 1.2, 9.8]}, "conductivity_over_relaxation_time_by_axis_1e18_per_ohm_m_s": {"best conducting": {"300 K": [0.034, 0.34, 3.1, 21], "600 K": [0.025, 0.25, 2.3, 17], "900 K": [0.016, 0.16, 1.6, 12]}, "second": {"300 K": [0.029, 0.28, 2.6, 17], "600 K": [0.02, 0.2, 1.9, 13], "900 K": [0.013, 0.13, 1.2, 9.6]}, "third": {"300 K": [0.018, 0.18, 1.6, 12], "600 K": [0.014, 0.14, 1.3, 9.9], "900 K": [0.0094, 0.093, 0.91, 7.4]}}, "fermi_level_above_the_conduction_band_bottom_eV": {"300 K": [-0.08, -0.02, 0.06, 0.19], "600 K": [-0.25, -0.13, 0.0, 0.15], "900 K": [-0.46, -0.28, -0.1, 0.1]}, "conductivity_mass_in_electron_masses": {"300 K": [1.1, 1.1, 1.2, 1.7], "600 K": [1.5, 1.5, 1.5, 2.1], "900 K": [2.2, 2.2, 2.3, 2.9]}, "seebeck_mass_in_electron_masses": {"300 K": [1.2, 1.2, 1.4, 2.4], "600 K": [1.7, 1.8, 1.9, 2.2], "900 K": [2.0, 2.0, 2.1, 2.1]}, "highest_power_factor_over_relaxation_time_1e10_W_per_m_K2_s": {"300 K": 8.5, "600 K": 20, "900 K": 24}, "doping_at_that_power_factor_per_cm3": {"300 K": 5e+20, "600 K": 6e+20, "900 K": 7e+20}, "seebeck_coefficient_at_that_power_factor_microvolt_per_K": {"300 K": -90, "600 K": -151, "900 K": -178}, "with_a_coefficient_of_at_least_100_microvolt_per_K": {"highest_power_factor_over_relaxation_time_1e10_W_per_m_K2_s": {"300 K": 8.4}, "doping_at_that_power_factor_per_cm3": {"300 K": 4e+20}, "seebeck_coefficient_at_that_power_factor_microvolt_per_K": {"300 K": -101}}, "gap_of_these_bands_eV": 4.04}, "structure": {"cell": {"a": 5.512, "b": 5.722, "c": 9.634, "beta": 124.74}, "sites": [["Ca", "4e", 0.2327, 0.0552, 0.7473], ["In", "2a", 0, 0, 0], ["Nb", "2d", 0.5, 0, 0.5], ["O", "4e", 0.1564, 0.1897, 0.4486], ["O", "4e", 0.2547, 0.7123, 0.4403], ["O", "4e", 0.3669, 0.0407, 0.2609]], "relaxed_in": "r²SCAN", "starting_structure": "a calculated one from the Open Quantum Materials Database"}, "ground_state": {"method": "r²SCAN", "program": "dft", "energy_above_hull_meV_per_atom": 0, "magnetic_order": "none"}, "notes_on_the_results": {"notes": ["The bands have a gap of 4.04 eV, against a gap of 4.04 eV without spin–orbit coupling.", "Within 0.3 eV of their bottom, the conduction bands have minima at Γ (one valley), at the zone-boundary point k = (0.5, 0.5, −0.5) (one valley, 0.08 eV higher) and at the zone-boundary point k = (0.5, 0.5, −0.5) (one valley, 0.12 eV higher). Here k is in the reciprocal axes of the conventional cell. Valleys with a barrier of under 15 meV between them count as one.", "The highest power factor is sought among the dopings of 10¹⁷ to 10²¹ per cm³ that give the coefficient the carriers' own sign, and leave the Fermi level within 0.5 eV of the gap. At 300 K its coefficient is under 100 μV/K in size, so the carriers' own conduction of heat would leave a poor thermoelectric."]}, "run_times": {"this_property": ["r²SCAN+SOC single point with band energies, 2 runs (20 atoms, 36 k-points): 32 s (bands at 48 k-points) and 1.8 min (bands at 188 k-points) on 16 vCPUs (AMD EPYC).", "BoltzTraP2, band interpolation and Boltzmann transport (20 atoms, 22 bands, 196 irreducible k-points): 8 s on 4 vCPUs (AMD EPYC).", "BoltzTraP2, band interpolation and search for valleys (20 atoms, 22 bands, 196 irreducible k-points): 3 s on 4 vCPUs (AMD EPYC).", "Together these used 38 vCPU-minutes."]}}